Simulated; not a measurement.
{"formula": "ThMnPN", "space_group": "P4/nmm", "property": "relaxed structure and formation energy", "method": {"name": "r²SCAN", "program": "our DFT code", "known_error": "On compounds other than oxides and halides in our tests, it missed measured formation enthalpies by 0.06 eV per atom and volumes by 1.6% on average. Its competing phases and elements may have used any of our builds. Put on one zero, their energies agreed within 0.13 meV per atom in nine of ten, but about one magnetic run in fifty ended in another state."}, "notes": ["A learned potential took the relaxation's first steps, and DFT finished it. No distortion of lower symmetry was looked for, except any that an order of spins or orbitals brings, so the crystal may be unstable against one.", "The values with spin–orbit coupling rest on a further run, with no atom moved and the spins started along c. All the others leave it out. In our tests on ThN and ThTe, the coupling raised the formation energy by 0.01 eV per atom in our DFT code, but by 0.06 and 0.03 in VASP.", "The hull is built from a list of measured and predicted phases of these elements, in the same method. Most of those were relaxed by a learned potential and then loosely by DFT, which in a few left the potential's cell as it was.", "In our tests the cohesive energies of 22 transition metals missed by 0.4 eV per atom on average, and a compound carries its elements' errors in proportion.", "In our tests the cohesive energies of Th to Cm missed by up to 1 eV per atom.", "Our list of phases has no other structure of this formula, so none was compared.", "Thorium has no stable isotope, so this crystal is radioactive.", "r²SCAN can choose the wrong magnetic order, or give one to a crystal that really has none."], "caution": "Some of these results are doubtful; see the notes after them.", "values": {"formation_energy_eV_per_atom": -1.474, "energy_above_hull_meV_per_atom": 0, "cohesive_energy_eV_per_atom": 5.81, "band_gap_eV": 0.82, "gap_is_direct": false, "least_direct_gap_eV": 1.04, "density_g_per_cm3": 7.64, "volume_Å3_per_atom": 18.03, "magnetic_order": "antiferromagnetic", "kind_of_order_is_decided_in_this_method": true, "net_moment_μB_per_formula_unit": 0.0, "formation_energy_with_spin_orbit_eV_per_atom": -1.471, "band_gap_with_spin_orbit_eV": 0.79, "dimensions_of_bonding": 3, "is_polar": false, "nearest_neighbours_Å": {"Th–N": 2.33, "Mn–P": 2.44}, "neighbours": {"Th": "4 N at 2.33 Å, 4 P at 3.42 Å and 4 Th at 3.69 Å", "Mn": "4 P at 2.44 Å and 4 Mn at 2.86 Å [MnP₄ tetrahedron]", "P": "4 Mn at 2.44 Å and 4 Th at 3.42 Å", "N": "4 Th at 2.33 Å"}, "shortest_distances_of_other_pairs_Å": {"Th–Mn": 3.82}, "lowest_mixture_of_other_formulas": [{"formula": "Th3P2N2", "space_group": "R-3m", "share_of_atoms": 0.461, "formation_energy_eV_per_atom": -1.853, "structure_is_from": "our own calculations"}, {"formula": "Mn2P", "space_group": "Pnma", "share_of_atoms": 0.316, "formation_energy_eV_per_atom": -0.553, "structure_is_by_analogy": true}, {"formula": "MnThN2", "space_group": "P4/mmm", "share_of_atoms": 0.158, "formation_energy_eV_per_atom": -1.425, "structure_is_by_analogy": true}, {"formula": "ThPN3", "space_group": "Cmcm", "share_of_atoms": 0.066, "formation_energy_eV_per_atom": -1.52, "structure_is_by_analogy": true}], "energy_above_that_mixture_meV_per_atom": -120}, "structure": {"origin_choice": 2, "cell": {"a": 4.047, "c": 8.803}, "sites": [["Th", "2c", 0.25, 0.25, 0.3679], ["Mn", "2a", 0.75, 0.25, 0], ["P", "2c", 0.25, 0.25, 0.8447], ["N", "2b", 0.75, 0.25, 0.5]], "relaxed_in": "r²SCAN", "before_relaxation": {"source": "a calculated one from the Open Quantum Materials Database", "space_group": "P4/nmm", "origin_choice": 2, "cell": {"a": 3.986, "c": 8.327}, "sites": [["Th", "2c", 0.25, 0.25, 0.3573], ["Mn", "2a", 0.75, 0.25, 0], ["P", "2c", 0.25, 0.25, 0.871], ["N", "2b", 0.75, 0.25, 0.5]]}}, "notes_on_the_results": {"notes": ["Through its 4 P and 4 N, Th shares faces with 4 Th, edges with 4 Th and 4 Mn, and corners with 4 Th and 8 Mn. Through its 4 P, Mn shares edges with 4 Th and 4 Mn, and corners with 8 Th and 4 Mn (Mn–P–Mn 112°).", "The formation energy is relative to fcc Th, antiferromagnetic δ-Mn (lower in r²SCAN than its usual form), black P (measured enthalpies usually start from red P or else from white P, which lies higher) and N₂ molecules.", "The Mn₂P in the mixture lies 18 meV per atom below a measured form, which is in space group P-62m (COD 1539073).", "The relaxed crystal is itself among the listed phases, one from OQMD.", "The band gap is indirect, from Γ to A. The least direct gap lies at Γ.", "Without a U, the gap in r²SCAN of a compound with moments on an open d shell can be several times too narrow."]}, "run_times": {"relaxation_and_ground_state": ["The learned potential PET-OMat, first guess at the structure, which DFT may not use (8 atoms): 8 s on 4 vCPUs (AMD EPYC).", "Our DFT code, r²SCAN single point, 9 runs (8 atoms, spin-polarised): from 10 s (64 k-points) to 19 s (294 k-points, light settings) on 4 vCPUs, summing to 2.2 min.", "Our DFT code, r²SCAN single point, 9 runs (spin-polarised, light settings): from 10 s (16 atoms, 196 k-points) to 3.0 min (32 atoms, 96 k-points) on 16 vCPUs (Intel Xeon), summing to 5.5 min.", "Our DFT code, r²SCAN relaxation, 2 runs (spin-polarised): 12 s (8 atoms, 294 k-points, 7 steps) and 35 s (16 atoms, 160 k-points, 6 steps) on 16 vCPUs (Intel Xeon).", "Our DFT code, r²SCAN relaxation (8 atoms, 128 k-points, spin-polarised, 7 steps): 35 s on 4 vCPUs (Intel Xeon).", "Our DFT code, r²SCAN single point with band energies (8 atoms, 294 k-points, bands at 104 k-points, spin-polarised): 17 s on 16 vCPUs (Intel Xeon).", "Our DFT code, r²SCAN single point with band energies, 2 runs (8 atoms, spin-polarised): 14 s (72 k-points, bands at 12 k-points) and 29 s (294 k-points, bands at 23 k-points) on 4 vCPUs (Intel Xeon).", "Our DFT code, r²SCAN+SOC single point with band energies (8 atoms, 72 k-points, bands at 12 k-points): 18 s on 4 vCPUs (Intel Xeon).", "Together these used 2.0 vCPU-hours."]}}